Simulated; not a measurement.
{"series": "on α-cristobalite SiO₂(101) with 4.9 single silanols per nm²: first MEt₃ binds at O–H and loses Et as C₂H₆; and in this step one grafted Et takes a hydrogen from another and leaves as C₂H₆", "what_changes": "the central atom M", "about": "These values are gathered from the members' own records, and the series may have further members that aren't given here. A pair of members is compared in the methods that have both. The methods disagree on it if two put it in opposite orders, each by more than any stated margin, and it's otherwise too close to tell if one is within that margin. Signs are counted likewise. A percentage is null where the mean size is within the margin. Agreement between methods doesn't show that they're right.", "quantities": [{"quantity": "the reaction energy, in eV", "methods_and_checks": ["Plane-wave PAW DFT on slabs in the DFT code, with no zero-point terms. A learned potential proposed the structures, r²SCAN+rVV10 converged them, and any other method is a single point on those. This sort of step hasn't been checked against measurements. Where 17 of our saddles' energies from the gas were set against experiments, mostly for small molecules on silicon and metals, r²SCAN+rVV10 was off by 0.38 eV on average (70% of their mean size), and too low in 16. On the same structures the error was 0.30 eV (55%) in rev-vdW-DF2, 0.28 eV (51%) in RPBE. RPBE has no dispersion term, so can put a state that dispersion binds, as it does a large adsorbed molecule, far too high. The methods' agreement is therefore also counted without it."], "members": [{"member": "Al", "note": "Its own record lists a doubt.", "r²SCAN+rVV10": 1.85, "HSE06-D3(BJ)": 1.88, "rev-vdW-DF2": 1.77, "RPBE": 1.27, "ωB97M-V": 1.93}, {"member": "Ga", "r²SCAN+rVV10": 2.39, "HSE06-D3(BJ)": 2.39, "rev-vdW-DF2": 2.32, "RPBE": 1.7, "ωB97M-V": 2.46}], "agreement": {"margin": 0.03, "all methods but RPBE": {"on_each_member's_sign": {"agree": 2, "disagree": 0}, "on_each_pair's_order": {"agree": 1, "disagree": 0}}, "all methods": {"on_each_member's_sign": {"agree": 2, "disagree": 0}, "on_each_pair's_order": {"agree": 1, "disagree": 0}}, "HSE06-D3(BJ) against r²SCAN+rVV10": {"on_each_member's_sign": {"agree": 2, "disagree": 0}, "on_each_pair's_order": {"agree": 1, "disagree": 0}, "mean_difference": 0.015, "mean_absolute_difference_as_percent_of_the_mean_size": 0.7, "mean_absolute_difference_in_changes_between_members_as_percent_of_their_mean_size": 5.6}, "rev-vdW-DF2 against r²SCAN+rVV10": {"on_each_member's_sign": {"agree": 2, "disagree": 0}, "on_each_pair's_order": {"agree": 1, "disagree": 0}, "mean_difference": -0.075, "mean_absolute_difference_as_percent_of_the_mean_size": 3.5, "mean_absolute_difference_in_changes_between_members_as_percent_of_their_mean_size": 1.9}, "ωB97M-V against r²SCAN+rVV10": {"on_each_member's_sign": {"agree": 2, "disagree": 0}, "on_each_pair's_order": {"agree": 1, "disagree": 0}, "mean_difference": 0.075, "mean_absolute_difference_as_percent_of_the_mean_size": 3.5, "mean_absolute_difference_in_changes_between_members_as_percent_of_their_mean_size": 1.9}, "RPBE against r²SCAN+rVV10": {"on_each_member's_sign": {"agree": 2, "disagree": 0}, "on_each_pair's_order": {"agree": 1, "disagree": 0}, "mean_difference": -0.635, "mean_absolute_difference_as_percent_of_the_mean_size": 30.0, "mean_absolute_difference_in_changes_between_members_as_percent_of_their_mean_size": 20.4}}}]}